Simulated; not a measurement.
{"formula": "Hf2Zn3Al", "space_group": "P6_3/mmc", "property": "magnetic ground state among collinear orders", "method": {"name": "r²SCAN", "program": "dft", "known_error": "On metals with no moment on V to Ni or in an f shell in our tests, it told rightly whether a magnet has a net moment or is an antiferromagnet in 4 of 7, gave moments to 7 of 18 that have no magnetic order, and made weak magnets' moments several times too large. Its competing phases and elements may have used any of our builds. Put on one zero, their energies agreed within 0.13 meV per atom in nine of ten, but about one magnetic run in fifty ended in another state."}, "notes": ["The moments are spins alone, and a site's is that within a sphere whose radius is about 0.4 of its atom's shortest bond.", "The values with spin–orbit coupling rest on a further run, with no atom moved and the spins started along c. All the others leave it out.", "r²SCAN can give a metal moments that are too large, or that the real one lacks, and can choose the wrong order."], "caution": "Some of these results are doubtful; see the notes after them.", "values": {"magnetic_order": "ferromagnetic", "kind_of_order_is_decided_in_this_method": false, "net_moment_μB_per_formula_unit": 1.58, "magnetisation_T": 0.19, "site_moments_μB": {"Hf": 0.47}, "spin_polarisation_at_fermi_level_percent": -17, "with_spin_orbit": {"sizes_of_spin_moments_μB": {"Hf": 0.45}, "net_spin_moment_μB_per_formula_unit": 1.53}, "without_it_on_the_same_k_points": {"sizes_of_spin_moments_μB": {"Hf": 0.46}, "net_spin_moment_μB_per_formula_unit": 1.55}, "list_of_orders": [{"order": "parallel spins", "energy_meV_per_magnetic_atom": 0}, {"order": "spins opposed in none of the Hf–Hf pairs at 3.08 Å, 1/3 at 3.20 Å and all at 6.11 Å", "energy_meV_per_magnetic_atom": 6.4}, {"order": "spins opposed in none of the Hf–Hf pairs at 3.08 Å, 1/3 at 3.20 Å and 2/3 at 6.11 Å", "energy_meV_per_magnetic_atom": 8.1}, {"order": "spins opposed in none of the Hf–Hf pairs at 3.08 Å, 2/3 at 3.20 Å and none at 6.11 Å (0.3 μB on Hf)", "energy_meV_per_magnetic_atom": 24}, {"order": "spins opposed in all of the Hf–Hf pairs at 3.08 Å, none at 3.20 Å and none at 6.11 Å (0.2 μB on Hf)", "energy_meV_per_magnetic_atom": 48}]}, "structure": {"cell": {"a": 5.202, "c": 8.351}, "sites": [["Hf", "4f", "1/3", "2/3", 0.0654], ["Zn", "6h", 0.8267, 0.6534, 0.25], ["Al", "2a", 0, 0, 0]], "relaxed_in": "r²SCAN", "starting_structure": "a calculated one from the Open Quantum Materials Database"}, "ground_state": {"method": "r²SCAN", "program": "dft", "energy_above_hull_meV_per_atom": 1}, "notes_on_the_results": {"notes": ["By their coarse meshes of k-points, the list's energies can be several meV off.", "The polarisation is averaged over about 0.1 eV, and is negative since it favours the minority spin.", "The magnetic order is undecided, since the lowest states are too close to rank with confidence. One of them has opposed spins and no net moment, and the values are for another.", "This is the lowest state found from ten collinear starts. The list's distances and energies, per Hf, are from rougher runs with fewer k-points, on the structure relaxed from parallel spins. With the two compared states relaxed and with the full k-points, the best other state lies 3.5 meV per Hf higher. The list leaves out further states, from +24 up."]}}